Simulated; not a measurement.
{"formula": "Cs2LiCl3", "space_group": "C2/c", "property": "orbital make-up of the electronic states", "method": {"name": "r²SCAN+rVV10, with Löwdin's projections of the states", "program": "our DFT code", "known_error": "In our tests on 61 crystals, our DFT code and VASP agreed within 0.05 eV on a centre and 1 point on a share nine times in ten, but another choice of orbitals often changes a share by 10 to 60% of itself, and typically moves a centre by 0.1 eV, or by 0.3 for an early metal's d and 0.7 for a metal's p."}, "notes": ["Our DFT code projects the states on free atoms' orbitals, made orthogonal by Löwdin's method, and our own script averages over energy, so counts and shares are approximate.", "A shell's centre is the mean energy of the middle 80% of its filled states, over all its element's atoms, and its marks are the means around their 10% and 90% points. Its count includes its share of the bonds, so a formally empty shell has one too.", "Energies are from the valence-band top, and states are counted down to −17 eV. A shell may have gaps between its marks, so its centre is a mean and needn't be a level. Weight in a distant band can pull a mark far out, and the centre too.", "The shares of the highest filled and the lowest empty state are means over any states that are degenerate with them. Those within 0.3 eV can differ, since a flatter band nearby can outweigh that state.", "The empty d shell of Cs isn't projected on, so the other atoms' shares take in part of that weight.", "These states are calculated without spin–orbit coupling, which would split Cs 5p.", "The remaining notes are on the crystal's structure and ground state.", "The gap of a halide in r²SCAN+rVV10 is typically 25 to 35% too narrow, by our tests."], "caution": "Some of these results are doubtful; see the notes after them.", "structure": {"cell": {"a": 7.016, "b": 13.767, "c": 16.191, "beta": 93.06}, "sites": [["Cs", "8f", 0.2153, 0.1928, 0.3427], ["Cs", "8f", 0.2531, 0.1077, 0.9281], ["Li", "8f", 0.2372, 0.4891, 0.3337], ["Cl", "4e", 0, 0.4084, 0.25], ["Cl", "4e", 0, 0.978, 0.25], ["Cl", "8f", 0.2033, 0.3446, 0.863], ["Cl", "8f", 0.2367, 0.1006, 0.5421]], "relaxed_in": "r²SCAN+rVV10", "starting_structure": "a calculated one from the Alexandria database"}, "values": {"filled_shells": {"Cs 5p": {"electrons_per_atom": 6.0, "centre_eV": -5.92, "lower_mark_eV": -6.2, "upper_mark_eV": -5.7}, "Cl 3p": {"electrons_per_atom": 5.8, "centre_eV": -0.61, "lower_mark_eV": -1.4, "upper_mark_eV": -0.2}}, "shares_within_0.3_eV_of_the_valence_band_top_percent": {"Cl 3p": 97, "the rest": 3}, "shares_within_0.3_eV_of_the_conduction_band_bottom_percent": {"Cl 3p": 1, "the rest": 99}, "shares_of_the_highest_filled_state_percent": {"Cl 3p": 98, "the rest": 2}, "shares_of_the_lowest_empty_state_percent": {"the rest": 100}}, "ground_state": {"method": "r²SCAN+rVV10", "program": "our DFT code", "energy_above_hull_meV_per_atom": 9, "magnetic_order": "none"}, "notes_on_the_results": {"notes": ["The highest energy at which Cs 5p holds most of the states is −5.68 eV, and the next band begins 3.85 eV above that.", "The rest of the states lies in shells that aren't named, such as most elements' outer s, or in no orbital, as between the atoms. At the conduction-band bottom it is so large that the named shells are a poor description. Most metals' empty p shells aren't projected on, so their neighbours' counts and shares take in part of that weight."]}, "run_times": {"this_property": ["Our DFT code, r²SCAN+rVV10 single point with density of states (24 atoms, 48 k-points, 324-point k-mesh for the density of states): 76 s on 16 vCPUs (AMD EPYC)."]}}